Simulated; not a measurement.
{"formula": "Cs3Fe2Cl9", "space_group": "P-3m1", "property": "phonon spectrum", "method": {"name": "harmonic phonons by finite displacements in r²SCAN+U+rVV10", "program": "Our DFT code for the forces and phonopy 4.13 for the interpolation, with our own scripts for the force constants and sums", "known_error": "In our tests of r²SCAN, 11 of 136 crystals with a measured structure had an imaginary mode, and in 7 crystals whose lowest mode was at 20i to 73i cm⁻¹, VASP's lay within 9 cm⁻¹ of it."}, "notes": ["The force constants are from frozen waves at 4 distinct wavevectors, on a superlattice that is at least 14 Å across.", "The LO–TO splitting is from Born charges and ε∞ found by perturbation theory in our DFT code with PBEsol+U, on the crystal as relaxed in PBEsol+U, with a U of 3.5 eV on Fe, so the longitudinal modes and the highest frequency are less sure than the rest.", "The zone's boundary is listed only where a wave doubles the cell.", "The dispersion's lines are in the reciprocal axes of the conventional cell, and run from Γ up to the wave that doubles the primitive cell. A point with * is interpolated, which is least sure for the lowest branches, and can make a real mode imaginary. At ζ = 0 the longitudinal modes have their shift for that direction.", "A negative frequency is an imaginary one.", "The remaining notes are on the crystal's structure and ground state.", "A real form can lie above another if it is made at high pressure or temperature. DFT can also misrank two forms, as r²SCAN puts rutile above anatase, and hcp Co above bcc.", "In our tests on five chlorides and bromides, the gap in r²SCAN with a U was up to 1.5 eV too narrow.", "r²SCAN+U+rVV10 can choose the wrong magnetic order, or give one to a crystal that really has none."], "caution": "Some of these results are doubtful; see the notes after them.", "values": {"has_imaginary_modes": true, "most_imaginary_frequency_cm-1": -75, "most_imaginary_at": "A", "highest_frequency_cm-1": 334, "optical_frequencies_at_gamma_cm-1": [-74, -74, 50, 50, 59, 59, 59, 63, 80, 80, 81, 87, 90, 90, 90, 90, 104, 125, 128, 128, 130, 134, 134, 156, 168, 168, 170, 170, 170, 188, 188, 188, 224, 298, 298, 300, 300, 315, 334], "frequencies_at_zone_boundary_cm-1": {"A": [-75, -75, 24, 24, 41, 41, 47, 58, 61, 61, 66, 76, 78, 78, 84, 84, 84, 95, 95, 107, 121, 129, 130, 130, 134, 134, 158, 168, 168, 171, 171, 185, 187, 187, 191, 248, 291, 291, 307, 307, 330, 333], "M": [-71, 42, 43, 46, 52, 55, 56, 60, 61, 63, 80, 82, 83, 87, 87, 93, 103, 103, 107, 112, 120, 120, 128, 131, 143, 153, 156, 157, 158, 165, 171, 175, 179, 186, 193, 205, 291, 302, 306, 313, 325, 330], "L": [-70, 45, 47, 50, 55, 56, 57, 58, 61, 67, 76, 80, 87, 88, 88, 93, 99, 106, 106, 108, 116, 118, 126, 132, 144, 151, 153, 155, 158, 164, 171, 178, 182, 187, 195, 209, 297, 300, 305, 306, 322, 332]}, "dispersion_cm-1": {"(ζ, 0, 0)": {"ζ = 0": [-74, 0, 0, 0, 41, 50, 50, 59, 59, 59, 63, 80, 81, 82, 87, 90, 91, 91, 104, 112, 125, 128, 130, 134, 134, 138, 156, 168, 168, 170, 170, 170, 188, 188, 189, 224, 298, 300, 300, 315, 327, 334], "ζ = 1/4*": [-73, 24, 26, 44, 52, 54, 56, 58, 59, 62, 63, 81, 83, 86, 90, 90, 95, 96, 109, 116, 119, 121, 126, 131, 143, 147, 151, 165, 166, 168, 171, 172, 184, 187, 190, 216, 293, 299, 304, 317, 327, 329], "ζ = 1/2": [-71, 42, 43, 46, 52, 55, 56, 60, 61, 63, 80, 82, 83, 87, 87, 93, 103, 103, 107, 112, 120, 120, 128, 131, 143, 153, 156, 157, 158, 165, 171, 175, 179, 186, 193, 205, 291, 302, 306, 313, 325, 330]}, "(ζ, ζ, 0)": {"ζ = 0": [-74, 0, 0, 0, 41, 50, 50, 59, 59, 59, 63, 80, 81, 82, 87, 90, 91, 91, 104, 112, 125, 128, 130, 134, 134, 138, 156, 168, 168, 170, 170, 170, 188, 188, 189, 224, 298, 300, 300, 315, 327, 334], "ζ = 1/3*": [-67, 46, 46, 46, 56, 56, 58, 59, 59, 60, 81, 81, 91, 92, 92, 95, 98, 104, 104, 111, 120, 120, 134, 134, 141, 141, 144, 165, 165, 166, 171, 175, 175, 186, 199, 199, 299, 299, 302, 319, 319, 330], "ζ = 1/2": [-71, 42, 43, 46, 52, 55, 56, 60, 61, 63, 80, 82, 83, 87, 87, 93, 103, 103, 107, 112, 120, 120, 128, 131, 143, 153, 156, 157, 158, 165, 171, 175, 179, 186, 193, 205, 291, 302, 306, 313, 325, 330]}, "(0, 0, ζ)": {"ζ = 0": [-74, -74, 0, 0, 0, 50, 50, 59, 59, 59, 66, 80, 80, 87, 87, 90, 90, 91, 91, 104, 125, 128, 128, 130, 134, 134, 158, 168, 168, 170, 170, 186, 188, 188, 188, 242, 298, 298, 300, 300, 328, 334], "ζ = 1/4*": [-75, -75, 15, 15, 30, 46, 46, 58, 60, 60, 66, 79, 79, 83, 86, 86, 86, 94, 94, 106, 123, 129, 129, 130, 134, 134, 158, 168, 168, 170, 170, 185, 188, 188, 190, 245, 294, 294, 305, 305, 329, 334], "ζ = 1/2": [-75, -75, 24, 24, 41, 41, 47, 58, 61, 61, 66, 76, 78, 78, 84, 84, 84, 95, 95, 107, 121, 129, 130, 130, 134, 134, 158, 168, 168, 171, 171, 185, 187, 187, 191, 248, 291, 291, 307, 307, 330, 333]}}, "density_of_states": {"bin_width_cm-1": 20, "percent_of_modes": [0, 3, 14, 7, 14, 10, 7, 8, 11, 7, 2, 1, 0, 0, 4, 6, 5], "percent_imaginary": 2.6}, "mean_frequency_cm-1": null, "zero_point_energy_meV_per_atom": null, "vibrational_entropy_J_per_K_mol_atoms": null, "isochoric_heat_capacity_J_per_K_mol_atoms": null}, "structure": {"cell": {"a": 7.1, "c": 8.819}, "sites": [["Cs", "1a", 0, 0, 0], ["Cs", "2d", "1/3", "2/3", 0.3394], ["Fe", "2d", "1/3", "2/3", 0.8194], ["Cl", "3e", 0.5, 0, 0], ["Cl", "6i", 0.1747, 0.8253, 0.684]], "relaxed_in": "r²SCAN+U+rVV10 (U = 2.5 eV on Fe)", "starting_structure": "a calculated one from the Materials Project"}, "ground_state": {"method": "r²SCAN+U+rVV10", "program": "our DFT code", "energy_above_hull_meV_per_atom": 29, "magnetic_order": "antiferromagnetic"}, "notes_on_the_results": {"notes": ["There are imaginary modes at 4 of the 4 wavevectors that were calculated. The lowest calculated mode is 75i cm⁻¹ at A. It has 72% of its kinetic energy on Cl and 28% on Fe, and moves the atoms mostly perpendicular to c. Cl moves furthest. So the crystal would distort at 0 K, unless zero-point motion prevents it. Heat can make such a structure stable, which harmonic phonons can't show.", "The optical frequencies at Γ are without the shift of the longitudinal modes, which takes none above the highest.", "The sums over the modes don't count as values, since they need every mode to be real. With every imaginary mode, which is 2.6% of all, taken as a real one of the same size, the sums over the zone give a mean frequency of 140 cm⁻¹, a zero-point energy of 26.0 meV per atom, and at 298 K an entropy of 39.9 and a heat capacity of 23.7 J/(K·mol of atoms). The lowest gap in the spectrum runs from 248 to 291 cm⁻¹.", "The forces are those of its calculated antiferromagnetic order at 0 K.", "The remaining notes are on the crystal's structure and ground state.", "The crystal lies 29 meV per atom above another structure of this formula, a measured one (COD 4031468) in space group P6_3/mmc."]}, "run_times": {"this_property": ["Our DFT code, r²SCAN+U+rVV10 single point, 48 runs (spin-polarised): from 14 s (14 atoms, 72 k-points) to 56 s (28 atoms, 36 k-points) on 16 vCPUs (AMD EPYC), summing to 31 min.", "Our DFT code, PBEsol+U single point, 2 runs (14 atoms, spin-polarised): 14 s (36 k-points) and 27 s (135 k-points) on 4 vCPUs (AMD EPYC).", "Our DFT code, PBEsol+U relaxation (14 atoms, 36 k-points, spin-polarised, 6 steps): 27 s on 4 vCPUs (AMD EPYC).", "Our DFT code, PBEsol+U single point with band energies (14 atoms, 135 k-points, bands at 26 k-points, spin-polarised): 15 s on 16 vCPUs (AMD EPYC).", "Our DFT code, PBEsol+U single point with band energies (14 atoms, 135 k-points, bands at 8 k-points, spin-polarised): 34 s on 4 vCPUs (AMD EPYC).", "Our DFT code, PBEsol+U DFPT permittivity and Born charges with their ground state (14 atoms, 36 k-points, further k-points of its own for the field's response, spin-polarised): 58 s on 16 vCPUs (AMD EPYC).", "phonopy, phonon spectrum and thermal properties from given force constants (14 atoms): 3 s on 4 vCPUs (AMD EPYC).", "phonopy, phonon density of states from given force constants (14 atoms): 2 s on 4 vCPUs (AMD EPYC).", "phonopy, phonon dispersion from given force constants (14 atoms): 1 s on 4 vCPUs (AMD EPYC).", "Together these used 8.8 vCPU-hours."]}}